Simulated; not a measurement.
{"formula": "C18H10S2", "space_group": "P2_1/c", "property": "electric field gradients and quadrupole couplings", "method": {"name": "r²SCAN+rVV10", "program": "dft", "known_error": "In our tests on 74 crystals, 83 quadrupole couplings of various elements lay typically 10% from the measured ones, and within 25% four times in five, though small ones can be far off."}, "notes": ["The gradients are for atoms at rest. Vzz is the tensor's principal value of largest size. A coupling is the size of eQVzz/h, for the isotope's tabulated quadrupole moment Q (Stone, IAEA, INDC(NDS)-0833, 2021). A site's number counts its element's sites in the structure's order.", "Our tests had no ²H. Where water or a CH₃, NH₃ or NH₄ group turns, a measured coupling is an average, and can be far smaller.", "The remaining notes are on the crystal's structure and ground state.", "In a crystal of molecules, the gap in r²SCAN+rVV10 was typically 35 to 45% narrower than by G₀W₀ in our tests."], "caution": "Some of these results are doubtful; see the notes after them.", "structure": {"cell": {"a": 9.395, "b": 5.844, "c": 13.087, "beta": 121.54}, "sites": [["C", "4e", 0.0319, 0.2028, 0.0694], ["C", "4e", 0.083, 0.5412, 0.4389], ["C", "4e", 0.1129, 0.1598, 0.0082], ["C", "4e", 0.1805, 0.5454, 0.3828], ["C", "4e", 0.184, 0.7114, 0.3072], ["C", "4e", 0.2816, 0.1509, 0.9105], ["C", "4e", 0.2887, 0.6829, 0.2632], ["C", "4e", 0.3885, 0.1791, 0.8677], ["C", "4e", 0.3919, 0.0097, 0.7947], ["H", "4e", 0.0566, 0.1428, 0.6221], ["H", "4e", 0.1051, 0.6386, 0.7834], ["H", "4e", 0.289, 0.6893, 0.7033], ["H", "4e", 0.4678, 0.1711, 0.3914], ["H", "4e", 0.4748, 0.0279, 0.761], ["S", "4e", 0.2571, 0.1598, 0.503]], "relaxed_in": "r²SCAN+rVV10", "starting_structure": "a measured one from the Crystallography Open Database"}, "values": {"sites": {"C1": {"Vzz_1e21_V_per_m2": 2.26, "asymmetry": 0.19}, "C2": {"Vzz_1e21_V_per_m2": 1.99, "asymmetry": 0.31}, "C3": {"Vzz_1e21_V_per_m2": -2.43, "asymmetry": 0.04}, "C4": {"Vzz_1e21_V_per_m2": 2.05, "asymmetry": 0.39}, "C5": {"Vzz_1e21_V_per_m2": 2.9, "asymmetry": 0.17}, "C6": {"Vzz_1e21_V_per_m2": -2.61, "asymmetry": 0.12}, "C7": {"Vzz_1e21_V_per_m2": 2.66, "asymmetry": 0.12}, "C8": {"Vzz_1e21_V_per_m2": 2.34, "asymmetry": 0.25}, "C9": {"Vzz_1e21_V_per_m2": 2.86, "asymmetry": 0.08}, "H1": {"Vzz_1e21_V_per_m2": 2.84, "asymmetry": 0.08, "isotope": "2H", "quadrupole_coupling_size_MHz": 0.196, "highest_NQR_line_MHz": 0.151}, "H2": {"Vzz_1e21_V_per_m2": 2.88, "asymmetry": 0.06, "isotope": "2H", "quadrupole_coupling_size_MHz": 0.199, "highest_NQR_line_MHz": 0.152}, "H3": {"Vzz_1e21_V_per_m2": 2.88, "asymmetry": 0.06, "isotope": "2H", "quadrupole_coupling_size_MHz": 0.199, "highest_NQR_line_MHz": 0.153}, "H4": {"Vzz_1e21_V_per_m2": 2.88, "asymmetry": 0.08, "isotope": "2H", "quadrupole_coupling_size_MHz": 0.199, "highest_NQR_line_MHz": 0.153}, "H5": {"Vzz_1e21_V_per_m2": 2.91, "asymmetry": 0.07, "isotope": "2H", "quadrupole_coupling_size_MHz": 0.201, "highest_NQR_line_MHz": 0.155}, "S": {"Vzz_1e21_V_per_m2": 18.6, "asymmetry": 0.99, "isotope": "33S", "quadrupole_coupling_size_MHz": 31.2, "highest_NQR_line_MHz": 18.0}}}, "ground_state": {"method": "r²SCAN+rVV10", "program": "dft", "energy_above_hull_meV_per_atom": 144, "magnetic_order": "none"}, "notes_on_the_results": {"notes": ["By Löwdin's projections, S's p orbital along the axis of Vzz holds 0.96 electrons, and the two across it 1.54 each on average. These counts move charge from anions to cations, so they compare only between sites with like neighbours, and to about 0.03 electron. In our tests such counts followed large changes of a gradient, but not always those of about 10%.", "Where the asymmetry is near 1, Vzz's sign and axis say little."]}, "run_times": {"this_property": ["r²SCAN+rVV10 single point with electric field gradients (60 atoms, 72 k-points): 13 s on 16 vCPUs (Intel Xeon).", "r²SCAN+rVV10 single point (60 atoms, 72 k-points): 31 s on 16 vCPUs (Intel Xeon).", "Together these used 12 vCPU-minutes."]}}